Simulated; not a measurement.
{"formula": "Fe(SeO4)F", "space_group": "P-1", "property": "altermagnetism and spin splitting", "method": {"name": "r²SCAN+U (U = 2.5 eV on Fe)", "program": "dft", "known_error": "Its classing of a given order agreed with a second analysis for all 137 antiferromagnets in our tests, so it is as sure as the calculated order and structure."}, "notes": ["The remaining notes are on the crystal's structure and ground state.", "In our tests on oxides, the gap in r²SCAN with a U missed measured ones by 0.5 eV on average, and was about as often too wide as too narrow.", "r²SCAN+U can choose the wrong magnetic order, or give one to a crystal that really has none."], "caution": "The crystal's structure or ground state is in some doubt; see the notes after the results.", "structure": {"cell": {"a": 5.385, "b": 5.336, "c": 7.593, "alpha": 66.85, "beta": 68.21, "gamma": 82.11}, "sites": [["Fe", "1a", 0, 0, 0], ["Fe", "1g", 0, 0.5, 0.5], ["Se", "2i", 0.3584, 0.0596, 0.2644], ["O", "2i", 0.2216, 0.1941, 0.439], ["O", "2i", 0.3268, 0.8444, 0.8442], ["O", "2i", 0.2182, 0.1719, 0.0882], ["O", "2i", 0.3353, 0.7257, 0.3789], ["F", "2i", 0.0423, 0.3386, 0.7651]], "relaxed_in": "r²SCAN+U (U = 2.5 eV on Fe)", "starting_structure": "a calculated one from the Open Quantum Materials Database"}, "values": {"is_altermagnet": false, "largest_spin_moment_within_a_sphere_μB": 4.03}, "ground_state": {"method": "r²SCAN+U", "program": "dft", "energy_above_hull_meV_per_atom": 0, "magnetic_order": "antiferromagnetic"}, "notes_on_the_results": {"notes": ["In the calculated order, spins are opposed in all of the Fe1–Fe2 pairs at 3.68 Å and in all of the Fe1–Fe1 pairs at 5.34 Å. An element's sites are numbered as they come in the structure. The real crystal's pattern can be another.", "It isn't an altermagnet, since a translation takes one spin's atoms to the other's, which makes the two spins' bands the same at every k-point. None of the orders that were searched is one.", "The remaining notes are on the crystal's structure and ground state.", "The crystal's relaxation moved far from the starting structure."]}}